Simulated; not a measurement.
{"formula": "ZrCo2", "space_group": "Fd-3m", "property": "relaxed structure and ground state", "method": {"name": "r²SCAN", "program": "ABINIT 10.8.3", "in_general": "The crystal is relaxed with density functional theory in ABINIT, a plane-wave PAW code, using r²SCAN, a meta-GGA functional, with spin. DFT starts from a learned potential's guess (PET-MAD or PET-OMat) where that lies near the starting structure, and from the starting structure too where the guess goes far. A few collinear magnetic orders are tried wherever a moment survives, and the relaxation keeps the starting symmetry unless such an order lowers it. All this is at 0 K, for perfectly ordered crystals, without zero-point energy, spin–orbit coupling, a Hubbard U or long-range dispersion forces. ABINIT's PAW files are the JTH set, which was made with PBE.", "caveats": ["In our tests r²SCAN made most magnetic metals' net moments too large, a few by over half. A weak moment can be several times too large, and even a large one may not be real.", "r²SCAN puts the magnetic metals Cr, Fe and Co too low in energy beside many of their compounds, so one that has been made can seem unstable, most of all where that element is among its competing phases. In our tests, the formation energies of CoSb, Co₂P, Zr₂Co, HfCo₂, FeGe, FeSi and Cr₃Si lay about 0.1 to 0.2 eV per atom above measured ones, but those of Pt's alloys with Cr or Fe (CrPt₃, FePt, FePt₃ and Fe₃Pt) lay about as far below."]}, "notes": ["r²SCAN puts the magnetic metals Cr, Fe and Co too low in energy beside many of their compounds, so one that has been made can seem unstable, most of all where that element is among its competing phases. In our tests, the formation energies of CoSb, Co₂P, Zr₂Co, HfCo₂, FeGe, FeSi and Cr₃Si lay about 0.1 to 0.2 eV per atom above measured ones, but those of Pt's alloys with Cr or Fe (CrPt₃, FePt, FePt₃ and Fe₃Pt) lay about as far below.", "In our tests r²SCAN made most magnetic metals' net moments too large, a few by over half. A weak moment can be several times too large, and even a large one may not be real."], "structure": {"origin_choice": 2, "cell": {"a": 6.951}, "sites": [["Zr", "8a", 0.125, 0.125, 0.125], ["Co", "16d", 0.5, 0.5, 0.5]], "relaxed_in": "r²SCAN", "starting_structure": "a measured one from the Crystallography Open Database", "before_relaxation": {"space_group": "Fd-3m", "origin_choice": 2, "cell": {"a": 6.933}, "sites": [["Zr", "8a", 0.125, 0.125, 0.125], ["Co", "16d", 0.5, 0.5, 0.5]]}}, "values": {"volume_Å3_per_atom": 13.99, "density_g_per_cm3": 8.27, "formation_energy_eV_per_atom": -0.217, "band_gap_eV": 0.0, "magnetic_order": "ferromagnetic", "net_spin_moment_μB_per_formula_unit": 2.04, "largest_atomic_spin_moment_μB": 1.39}, "measured": ["Measured at an unlisted temperature: a = 6.933 Å (Journal of Alloys and Compounds 356, 69, 2003; COD 1532069). The relaxed volume is 0.8% larger."], "notes_on_the_results": {"notes": ["Relaxed ZrCo₂: space group Fd-3m, 6 atoms in the primitive cell, 13.99 Å³ per atom, 8.27 g/cm³", "Neighbours: Zr has 12 Co at 2.88 Å and 4 Zr at 3.01 Å. Co has 6 Co at 2.46 Å and 6 Zr at 2.88 Å [icosahedron].", "Formation energy: −0.217 eV per atom, from ω-Zr (space group P6/mmm, lower in r²SCAN than its usual form) and ferromagnetic fcc Co (space group Fm-3m, lower in r²SCAN than its usual form).", "Magnetism: ferromagnetic, with a net moment of 2.04 μB per formula unit (μ₀M = 0.566 T). The moments within atomic spheres, whose radii are about 0.4 of each atom's shortest bond and so grow with it, are Zr −0.35, Co 1.39 μB. The opposed moments on Zr are too small to count in the order's name, and over 0.5 μB they would make it ferrimagnetic.", "This is the lowest state found from ten collinear starts (two more did not converge). On one structure close to the final one, rougher runs with fewer k-points give the states these energies in meV per Co: parallel on Co with the smaller Co opposed (0.5 to 1.4 μB on Co), −33; no moments, 0. With each relaxed and with the full k-points, the best other state lies 135 meV per Co higher.", "Band gap (r²SCAN): none, so it is a metal. The density of states at the Fermi level, averaged over about 0.1 eV, is 0.62 per eV per atom. Its spin polarisation is 33%, in favour of the majority spin."]}, "run_times": {"this_calculation": ["ABINIT, r²SCAN single point, 16 runs: from 57 s (6 atoms, 432 k-points, light settings) to 79 min (6 atoms, 7×7×7 k-mesh, spin-polarised, light settings) on 16 vCPUs, summing to 3.6 h.", "The learned potential PET-OMat, finite-difference Hessian to precondition DFT's relaxation, 4 runs (6 atoms): 9 to 12 s each on 4 vCPUs, summing to 39 s.", "ABINIT, r²SCAN relaxation, 4 runs (6 atoms, 6×6×6 k-mesh): from 2.2 min (3 steps) to 81 min (spin-polarised, 4 steps) on 16 vCPUs, summing to 2.7 h.", "ABINIT, r²SCAN single point, unfinished, 2 runs (12 atoms, 256 k-points, spin-polarised, light settings): 8.0 h each on 16 vCPUs.", "ABINIT, r²SCAN single point, with its SCF unconverged (12 atoms, 256 k-points, spin-polarised, light settings): 7.5 h on 16 vCPUs (AMD EPYC).", "ABINIT, check of an input that wasn't run, unfinished: 1 s on 16 vCPUs (Intel Xeon).", "ABINIT, r²SCAN single point with band energies (6 atoms, 8×8×8 k-mesh, bands at 68 k-points, spin-polarised): 7.0 min on 16 vCPUs (Intel Xeon).", "Together these used 480 vCPU-hours."]}}